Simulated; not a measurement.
{"formula": "Ho5Tl3", "space_group": "I4/mcm", "property": "electron–phonon coupling and superconductivity", "method": {"name": "An attempt at harmonic phonons and their coupling to the electrons by linear response in r²SCAN, without spin–orbit coupling", "program": "our DFT code", "known_error": "In our tests, several metals that have been made had an imaginary phonon in PBEsol, and of the 48 that didn't, three had one in r²SCAN."}, "notes": ["The remaining notes are on the crystal's structure and ground state.", "Ho is calculated as trivalent, with its 4f electrons held in the core, so their moment and levels are left out. Its PAW file is pslibrary's, regenerated with an added f projector that was set by agreement with VASP.", "The ground state's values with spin–orbit coupling are our DFT code's without it, plus the changes that VASP finds in r²SCAN, since our DFT code can't add it with our PAW files that hold 4f electrons in the core."], "values": {"electron_phonon_coupling_lambda": null, "superconducting_temperature_without_4f_moments_K": null}, "structure": {"cell": {"a": 7.97, "c": 14.207}, "sites": [["Ho", "4c", 0, 0, 0], ["Ho", "16l", 0.1609, 0.6609, 0.1509], ["Tl", "4a", 0, 0, 0.25], ["Tl", "8h", 0.3651, 0.8651, 0]], "relaxed_in": "r²SCAN", "starting_structure": "a calculated one from the Materials Project"}, "ground_state": {"method": "r²SCAN", "program": "our DFT code", "energy_above_hull_meV_per_atom": 29, "magnetic_order_without_4f_moments": "none"}, "notes_on_the_results": {"notes": ["No value is given. In r²SCAN it has an imaginary harmonic phonon, of 1.0i meV at q = (0, 0, 1) in the reciprocal axes of the cell that is given, which is small enough to be an error of the meshes or the functional. In that phonon, Ho has 100% of the atoms' mean square displacement. That displacement is 51% along c and 49% in the plane of a and b. Of the mean square motion between Ho and its nearest neighbours (Tl and Ho), 13% is along the bonds and the rest across them. There were 2 runs, in which the phonons' mesh, the k-points and the Fermi surface's mesh stood for supercells of the following widths. At 11, 34 and 90 Å, a calculated phonon was imaginary, at 0.9i meV. At 11, 45 and 90 Å, a calculated phonon was imaginary, at 1.0i meV. Spin–orbit coupling is left out, which may matter with Tl.", "The remaining notes are on the crystal's structure and ground state.", "Another structure of this formula, one from the Materials Project in space group P6_3/mcm, lies 18 meV per atom below the crystal."]}, "run_times": {"this_property": ["Our DFT code, r²SCAN single point, 2 runs (16 atoms): 21 s (3×3×3 k-mesh) and 59 s (200 k-points) on 4 vCPUs (Intel Xeon).", "Our DFT code, r²SCAN relaxation (16 atoms, 5×5×5 k-mesh, 2 steps): 13 s on 16 vCPUs (Intel Xeon).", "Our DFT code, r²SCAN DFPT electron–phonon coupling with its ground state, Boltzmann resistivity and Eliashberg equations, completed despite an imaginary phonon, 2 runs (16 atoms, 4-point q-mesh, 2,048-point fine k- and q-mesh): 1.8 h (108 k-points) and 1.9 h (256 k-points) on 60 vCPUs (Intel Xeon).", "Together these used 218 vCPU-hours."]}}